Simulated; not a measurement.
{"conductor": "Mo (bcc)", "boundary": "Σ89 (994)[1-10] symmetric tilt boundary", "disorientation_deg": 34.9, "series": ["The resistance of grain boundaries in Mo (bcc): symmetric tilt about [1-10]", "The resistance of the Σ89 (994)[1-10] symmetric tilt boundary in cubic conductors"], "method": "Landauer transmission at zero bias between two semi-infinite perfect crystals, from plane-wave PAW DFT in our DFT code, in r²SCAN, PBEsol and LAK (the meta-GGA of Lebeda, Aschebrock and Kümmel), all on one structure. The junction's potential comes from a slab of 207 atoms, with about 15 Å or more of each crystal, k-points that span 38 Å or more, a Gaussian smearing of 0.1 eV and no search for lower electronic states. In PBEsol and LAK the program then solved that slab again with Fermi–Dirac occupations at 300 K, on k-points that it chose for an error of 1% in the resistance. Each crystal's potential comes from a bulk run of its own. The plane waves fade out smoothly around 450 eV in r²SCAN, 300 eV in PBEsol and 570 eV in LAK. The conductance per area, G, is averaged over the electrons' energies at 300 K, with the atoms at rest, and is summed over 291 inequivalent k-points in r²SCAN, which the program refined. With G₁ and G₂ the perfect crystals' ballistic conductances, the specific resistance is 1/G − (1/G₁ + 1/G₂)/2, a formula that takes the arriving electrons' directions to be randomised. 1 fΩ m² is 10⁻¹⁵ Ω m². In r²SCAN we left out the program's second self-consistent run, at 300 K and on refined k-points.", "structure_found_by": "The clean boundary is flat, ordered and at 0 K. 1,908 trials on interatomic potentials, ranked by the learned potential PET-MAD, proposed its forms. r²SCAN relaxed the best in a periodic bicrystal, whose boundaries are about 13 Å apart, and this is the lowest that ended soundly, or the simplest that ties with it. It was then set between two perfect crystals at r²SCAN's lattice, which were held at the offset of that bicrystal's grains, and r²SCAN relaxed the 19 Å between them again, in a slab with about 7 Å or more of each.", "tests": "On 15 ordered grain boundaries in 11 conductors, 25 Å of each crystal in the slab changed the resistance by at most 0.5%. Relaxing a region about 10 Å thicker around each of those boundaries changed its resistance by at most 2%. As a second code, SIESTA with TBtrans repeated 200 of our smaller ordered boundaries in PBEsol, on the same structures and by the same formula. Of those, 95 had a guest, and 183 were drawn at random. It gave no result on 2 more. Our DFT code's whole resistance differed from SIESTA's by a median 1.3%, and by at most 20%.", "lab_check": "This method missed its lab check. As a share of what measured polycrystals show for each boundary crossed, which is itself uncertain by up to twofold, the median resistance of clean coincidence boundaries was about 90% in Al, 20% in Cu and 20% in Ni. Against less certain measurements it was about 50% in Au and 80% in Mo. Aluminium's coherent twin resisted 9 times as much as in its one measurement, in each of two programs. Earlier studies by this method missed too, as real boundaries in bulk metals resisted more than the calculated ones.", "results": {"r²SCAN": {"specific_resistance_fOhm_m2": 0.805, "conductance_per_fOhm_m2": 0.6085, "perfect_crystal's_ballistic_conductance_per_fOhm_m2": 1.19, "percent_of_channels_reflected": 49.0, "program's_estimate_of_the_k_sum's_error_in_the_conductance_percent": 0.9}, "PBEsol": {"specific_resistance_fOhm_m2": 0.762, "conductance_per_fOhm_m2": 0.6358, "perfect_crystal's_ballistic_conductance_per_fOhm_m2": 1.23, "percent_of_channels_reflected": 48.5, "program's_estimate_of_the_k_sum's_error_in_the_conductance_percent": 0.9}, "LAK": {"specific_resistance_fOhm_m2": 0.856, "conductance_per_fOhm_m2": 0.5785, "perfect_crystal's_ballistic_conductance_per_fOhm_m2": 1.15, "percent_of_channels_reflected": 49.5, "program's_estimate_of_the_k_sum's_error_in_the_conductance_percent": 0.9}}, "range_across_methods_as_percent_of_their_mean": 11.6, "resistivity_that_one_such_boundary_across_a_line_every_10_nm_would_add_uOhm_cm": {"r²SCAN": 8.05, "PBEsol": 7.62, "LAK": 8.56}, "copper_calculated_likewise": {"boundary": "Σ5 (210)[001] symmetric tilt boundary", "specific_resistance_fOhm_m2": {"r²SCAN": 0.142, "PBEsol": 0.14, "LAK": 0.146}, "this_boundary's_over_that": {"r²SCAN": 5.7, "PBEsol": 5.4, "LAK": 5.9}}, "the_boundary": {"about": "In r²SCAN, for the clean boundary in the periodic bicrystal. A bond joins atoms within 3.8 Å. An atom is disturbed if its neighbours lie, as a root mean square, over a tenth of the shortest bond from their places in either grain.", "lattice_constants_A": [3.151, 3.151, 3.151], "energy_J_m2": 2.277, "excess_volume_A3_per_A2": 0.26, "repeat's_area_A2": 66.2, "the_boundary's_plane_is": "no mirror or glide plane", "disturbed_atoms_per_nm2": 33.2, "net_bonds_missing_per_nm2": 13.6, "shortest_distances_A": {"bicrystal": {"Mo–Mo": 2.4}, "bulk": {"Mo–Mo": 2.73}}}, "its_electrons": {"method": "r²SCAN", "percent_reflected_at_0.15_eV_below_the_Fermi_level_at_it_and_0.15_eV_above": [47, 49, 51], "least_and_most_Bader_charge_e": {"between_the_crystals": {"Mo": [-0.22, 0.17]}, "in_the_lower_crystal": {"Mo": 0.01}}}, "structure": {"repeat_in_the_plane_A": [[4.4559, 0.0, 0.0], [-2.2279, 14.8622, 0.0]], "lower_crystal": {"fills_the_heights_below_A": 3.378, "vectors_A": [[-4.4559, 0.0, 0.0], [-2.2279, -14.8622, 0.0], [2.2279, 6.6796, 0.2362]], "atoms_A": [["Mo", -1.114, 8.778, 6.331]]}, "atoms_between_A": [["Mo", 1.114, 2.934, 3.501], ["Mo", -1.114, 9.615, 3.729], ["Mo", 3.342, 1.436, 3.985], ["Mo", 1.114, 8.107, 4.192], ["Mo", -1.114, 14.802, 4.446], ["Mo", 3.342, 6.604, 4.667], ["Mo", 1.114, 13.304, 4.91], ["Mo", 1.114, 5.107, 5.155], ["Mo", -1.114, 11.804, 5.374], ["Mo", 3.342, 3.604, 5.636], ["Mo", 1.114, 10.29, 5.838], ["Mo", 1.114, 2.112, 6.116], ["Mo", -1.114, 8.773, 6.298], ["Mo", 3.342, 0.616, 6.585], ["Mo", 1.114, 7.263, 6.787], ["Mo", -1.114, 13.976, 7.061], ["Mo", 3.342, 5.761, 7.282], ["Mo", 1.114, 12.469, 7.487], ["Mo", 1.114, 4.257, 7.762], ["Mo", -1.114, 10.947, 7.932], ["Mo", 3.342, 2.764, 8.265], ["Mo", 1.114, 9.452, 8.391], ["Mo", 1.114, 1.278, 8.737], ["Mo", -1.114, 7.913, 8.905], ["Mo", 1.114, 14.642, 9.229], ["Mo", 1.114, 6.433, 9.388], ["Mo", -1.114, 13.163, 9.6], ["Mo", 3.342, 4.924, 9.932], ["Mo", 1.114, 11.613, 10.059], ["Mo", 1.114, 3.45, 10.394], ["Mo", -1.114, 10.104, 10.472], ["Mo", 3.342, 1.972, 10.816], ["Mo", 1.114, 8.69, 10.861], ["Mo", 1.114, 0.42, 11.445], ["Mo", 3.342, 7.05, 11.581], ["Mo", 1.114, 13.718, 11.838], ["Mo", 1.114, 5.564, 11.876], ["Mo", -1.114, 12.185, 11.928], ["Mo", 1.114, 8.052, 13.171], ["Mo", 3.342, 1.327, 13.179], ["Mo", -1.114, 9.578, 13.213], ["Mo", 1.114, 2.857, 13.226], ["Mo", 1.114, 11.127, 13.526], ["Mo", 3.342, 4.402, 13.658], ["Mo", -1.114, 12.67, 14.286], ["Mo", 1.114, 5.825, 14.437], ["Mo", 1.114, 14.112, 14.684], ["Mo", 3.342, 7.383, 14.931], ["Mo", 1.114, 0.731, 15.072], ["Mo", 1.114, 8.967, 15.447], ["Mo", 3.342, 2.289, 15.536], ["Mo", -1.114, 10.448, 15.801], ["Mo", 1.114, 3.737, 15.958], ["Mo", 1.114, 11.934, 16.29], ["Mo", 3.342, 5.236, 16.483], ["Mo", -1.114, 13.439, 16.775], ["Mo", 1.114, 6.724, 17.016], ["Mo", 3.342, 0.083, 17.234], ["Mo", -1.114, 8.24, 17.488], ["Mo", 1.114, 1.589, 17.671], ["Mo", 1.114, 9.767, 17.945], ["Mo", 3.342, 3.085, 18.129], ["Mo", -1.114, 11.267, 18.419], ["Mo", 1.114, 4.575, 18.629], ["Mo", 1.114, 12.776, 18.891], ["Mo", 3.342, 6.082, 19.112], ["Mo", -1.114, 14.285, 19.349], ["Mo", 1.114, 7.587, 19.595], ["Mo", 3.342, 0.931, 19.811], ["Mo", -1.114, 9.097, 20.067], ["Mo", 1.114, 2.428, 20.286], ["Mo", 1.114, 10.602, 20.539], ["Mo", 3.342, 3.917, 20.763], ["Mo", -1.114, 12.103, 21.006], ["Mo", 1.114, 5.419, 21.236], ["Mo", 1.114, 13.609, 21.481], ["Mo", 3.342, 6.92, 21.711], ["Mo", 1.114, 0.248, 21.938], ["Mo", 1.114, 8.421, 22.185]], "upper_crystal": {"fills_the_heights_above_A": 22.298, "vectors_A": [[4.4559, 0.0, 0.0], [2.2279, 14.8622, 0.0], [-2.2279, -6.6796, 0.2362]], "atoms_A": [["Mo", 3.342, 6.084, 19.11]]}}, "run_times": ["r²SCAN relaxation between two leads, in our DFT code (139 atoms): 19 s on one H200.", "r²SCAN transmission in our DFT code, 2 runs (207 atoms): 197 to 213 s each on one H200.", "PBEsol transmission in our DFT code (207 atoms): 704 s on one H200.", "LAK transmission in our DFT code (207 atoms): 4,648 s on one H200."]}